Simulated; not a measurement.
{"series": "on several surfaces: first AlCl₃ monomer binds at X–H and loses Cl as HCl; and in this step the grafted group loses Cl as HCl to another X–H", "what_changes": "the surface", "about": "These values are gathered from the members' own records, and the series may have further members that aren't given here. A pair of members is compared in the methods that have both. The methods disagree on it if two put it in opposite orders, each by more than any stated margin, and it's otherwise too close to tell if one is within that margin. Signs are counted likewise. A percentage is null where the mean size is within the margin. Agreement between methods doesn't show that they're right.", "quantities": [{"quantity": "the barrier from the lowest earlier minimum on the surface to the saddle, in eV", "methods_and_checks": [{"for": ["AlN(10-10), with one NH₂ on each top Al and one H on each top N", "amorphous InGaZnO₄ with 6.9 OH per nm²", "amorphous Ta₂O₅ with 4.7 OH per nm²", "hydroxylated hexagonal La₂O₃(0001), with 10.0 OH per nm²", "hydroxylated α-Al₂O₃(0001), with 15.3 bridging OH per nm²"], "about": "Plane-wave PAW DFT on slabs in the DFT code, with no zero-point terms. A learned potential proposed the structures, r²SCAN+rVV10 converged them, and any other method is a single point on those. This sort of step missed our check against measurements. Against 4 measured apparent activation energies, of silanes with silica's OH and of water with Al–CH₃, with zero-point terms added, r²SCAN+rVV10 was off by 0.27 eV on average (31% of their mean size), and too low in 2. On the same structures the error was 0.26 eV (30%) in HSE06-D3(BJ), 0.28 eV (33%) in rev-vdW-DF2, 0.48 eV (56%) in RPBE. Of 5 differences over 0.3 eV between those cases, r²SCAN+rVV10 had the right sign in 3, and was off by 0.45 eV (55%) on average. One reference was measured in supercritical CO₂, and one is our slope through two measured rates. No barrier of a metal precursor, or on a nitride, was checked. As a rough test of energies, one molecule's ligand exchanges in r²SCAN+rVV10 released this share of a whole cycle's measured heat, which includes the film's condensation: 72% for Al₂O₃. RPBE has no dispersion term, so can put a state that dispersion binds, as it does a large adsorbed molecule, far too high. The methods' agreement is therefore also counted without it."}, {"for": ["Si(100)-(2×1), with one OH and one H on each dimer, and every OH on the same side of the row", "amorphous SiO₂ with 4.1 OH per nm²", "α-cristobalite SiO₂(101) with 4.9 single silanols per nm²"], "about": "Plane-wave PAW DFT on slabs in the DFT code, with no zero-point terms. A learned potential proposed the structures, r²SCAN+rVV10 converged them, and any other method is a single point on those. This sort of step missed our check against measurements. Against 4 measured apparent activation energies, of silanes with silica's OH and of water with Al–CH₃, with zero-point terms added, r²SCAN+rVV10 was off by 0.27 eV on average (31% of their mean size), and too low in 2. On the same structures the error was 0.26 eV (30%) in HSE06-D3(BJ), 0.28 eV (33%) in rev-vdW-DF2, 0.48 eV (56%) in RPBE. Of 5 differences over 0.3 eV between those cases, r²SCAN+rVV10 had the right sign in 3, and was off by 0.45 eV (55%) on average. One reference was measured in supercritical CO₂, and one is our slope through two measured rates. No barrier of a metal precursor, or on a nitride, was checked. As a rough test of energies, one molecule's ligand exchanges in r²SCAN+rVV10 released this share of a whole cycle's measured heat, which includes the film's condensation: 72% for Al₂O₃. RPBE has no dispersion term, so can put a state that dispersion binds, as it does a large adsorbed molecule, far too high. The methods' agreement is therefore also counted without it. A value “on a cluster” is a hybrid's on the slab, corrected to the named method on a cluster that is cut from it, and so isn't independent of that hybrid's."}], "members": [{"member": "AlN(10-10), with one NH₂ on each top Al and one H on each top N", "note": "Its own record lists a doubt. Its step draws two distant sites together, and its energies may be far lower at a closer pair. Its largest rise ends at a product far above its lowest. Its saddle is very loose, or another motion's.", "r²SCAN+rVV10": 1.95, "HSE06-D3(BJ)": 1.96, "rev-vdW-DF2": 1.78, "RPBE": 1.7, "ωB97M-V": 1.96}, {"member": "Si(100)-(2×1), with one OH and one H on each dimer, and every OH on the same side of the row", "r²SCAN+rVV10": 1.05, "CCSD(T) on a cluster": 1.11, "HSE06-D3(BJ)": 1.1, "rev-vdW-DF2": 0.97, "RPBE": 0.99, "ωB97M-V": 1.13}, {"member": "amorphous InGaZnO₄ with 6.9 OH per nm²", "note": "Only a part of the step has a saddle."}, {"member": "amorphous SiO₂ with 4.1 OH per nm²", "note": "Its own record lists a doubt. Its first exchange was kept to paired silanols, and so may be at another site than that exchange's own record has. It lies at whichever site of one amorphous patch its own search chose, so a difference from another member can be that of their sites.", "r²SCAN+rVV10": 1.35, "CCSD(T) on a cluster": 1.33, "HSE06-D3(BJ)": 1.37, "rev-vdW-DF2": 1.26, "RPBE": 1.24, "ωB97M-V": 1.34}, {"member": "amorphous Ta₂O₅ with 4.7 OH per nm²", "note": "It lies at whichever site of one amorphous patch its own search chose, so a difference from another member can be that of their sites.", "r²SCAN+rVV10": 1.11, "HSE06-D3(BJ)": 1.14, "rev-vdW-DF2": 1.0, "RPBE": 0.91, "ωB97M-V": 1.18}, {"member": "hydroxylated hexagonal La₂O₃(0001), with 10.0 OH per nm²", "note": "Only a part of the step has a saddle."}, {"member": "hydroxylated α-Al₂O₃(0001), with 15.3 bridging OH per nm²", "r²SCAN+rVV10": 0.53, "HSE06-D3(BJ)": 0.55, "rev-vdW-DF2": 0.53, "RPBE": 0.55, "ωB97M-V": 0.62}, {"member": "α-cristobalite SiO₂(101) with 4.9 single silanols per nm²", "note": "Its own record lists a doubt.", "r²SCAN+rVV10": 1.29, "CCSD(T) on a cluster": 1.32, "HSE06-D3(BJ)": 1.3, "rev-vdW-DF2": 1.17, "RPBE": 1.09, "ωB97M-V": 1.32}], "agreement": {"margin": 0.03, "all methods but RPBE and CCSD(T) on a cluster": {"on_each_member's_sign": {"agree": 6, "disagree": 0}, "on_each_pair's_order": {"agree": 13, "disagree": 0, "too_close_to_tell": 2}}, "all methods": {"on_each_member's_sign": {"agree": 6, "disagree": 0}, "on_each_pair's_order": {"agree": 13, "disagree": 1, "too_close_to_tell": 1}}, "HSE06-D3(BJ) against r²SCAN+rVV10": {"on_each_member's_sign": {"agree": 6, "disagree": 0}, "on_each_pair's_order": {"agree": 15, "disagree": 0}, "mean_difference": 0.0233, "mean_absolute_difference_as_percent_of_the_mean_size": 1.9, "mean_absolute_difference_in_changes_between_members_as_percent_of_their_mean_size": 3.2}, "rev-vdW-DF2 against r²SCAN+rVV10": {"on_each_member's_sign": {"agree": 6, "disagree": 0}, "on_each_pair's_order": {"agree": 14, "disagree": 0, "too_close_to_tell": 1}, "mean_difference": -0.095, "mean_absolute_difference_as_percent_of_the_mean_size": 7.8, "mean_absolute_difference_in_changes_between_members_as_percent_of_their_mean_size": 12.1}, "ωB97M-V against r²SCAN+rVV10": {"on_each_member's_sign": {"agree": 6, "disagree": 0}, "on_each_pair's_order": {"agree": 14, "disagree": 0, "too_close_to_tell": 1}, "mean_difference": 0.045, "mean_absolute_difference_as_percent_of_the_mean_size": 4.0, "mean_absolute_difference_in_changes_between_members_as_percent_of_their_mean_size": 9.2}, "RPBE against r²SCAN+rVV10": {"on_each_member's_sign": {"agree": 6, "disagree": 0}, "on_each_pair's_order": {"agree": 14, "disagree": 1}, "mean_difference": -0.133, "mean_absolute_difference_as_percent_of_the_mean_size": 11.5, "mean_absolute_difference_in_changes_between_members_as_percent_of_their_mean_size": 22.7}, "CCSD(T) on a cluster against r²SCAN+rVV10": {"on_each_member's_sign": {"agree": 3, "disagree": 0}, "on_each_pair's_order": {"agree": 2, "disagree": 0, "too_close_to_tell": 1}, "mean_difference": 0.0233, "mean_absolute_difference_as_percent_of_the_mean_size": 3.0, "mean_absolute_difference_in_changes_between_members_as_percent_of_their_mean_size": 26.7}}}, {"quantity": "the largest rise on the whole way from the reactants to the products, any desorption included, in eV", "methods_and_checks": [{"for": ["AlN(10-10), with one NH₂ on each top Al and one H on each top N", "amorphous InGaZnO₄ with 6.9 OH per nm²", "amorphous Ta₂O₅ with 4.7 OH per nm²", "hydroxylated hexagonal La₂O₃(0001), with 10.0 OH per nm²", "hydroxylated α-Al₂O₃(0001), with 15.3 bridging OH per nm²"], "about": "Plane-wave PAW DFT on slabs in the DFT code, with no zero-point terms. A learned potential proposed the structures, r²SCAN+rVV10 converged them, and any other method is a single point on those. This sort of step missed our check against measurements. Against 4 measured apparent activation energies, of silanes with silica's OH and of water with Al–CH₃, with zero-point terms added, r²SCAN+rVV10 was off by 0.27 eV on average (31% of their mean size), and too low in 2. On the same structures the error was 0.26 eV (30%) in HSE06-D3(BJ), 0.28 eV (33%) in rev-vdW-DF2, 0.48 eV (56%) in RPBE. Of 5 differences over 0.3 eV between those cases, r²SCAN+rVV10 had the right sign in 3, and was off by 0.45 eV (55%) on average. One reference was measured in supercritical CO₂, and one is our slope through two measured rates. No barrier of a metal precursor, or on a nitride, was checked. As a rough test of energies, one molecule's ligand exchanges in r²SCAN+rVV10 released this share of a whole cycle's measured heat, which includes the film's condensation: 72% for Al₂O₃. RPBE has no dispersion term, so can put a state that dispersion binds, as it does a large adsorbed molecule, far too high. The methods' agreement is therefore also counted without it."}, {"for": ["Si(100)-(2×1), with one OH and one H on each dimer, and every OH on the same side of the row", "amorphous SiO₂ with 4.1 OH per nm²", "α-cristobalite SiO₂(101) with 4.9 single silanols per nm²"], "about": "Plane-wave PAW DFT on slabs in the DFT code, with no zero-point terms. A learned potential proposed the structures, r²SCAN+rVV10 converged them, and any other method is a single point on those. This sort of step missed our check against measurements. Against 4 measured apparent activation energies, of silanes with silica's OH and of water with Al–CH₃, with zero-point terms added, r²SCAN+rVV10 was off by 0.27 eV on average (31% of their mean size), and too low in 2. On the same structures the error was 0.26 eV (30%) in HSE06-D3(BJ), 0.28 eV (33%) in rev-vdW-DF2, 0.48 eV (56%) in RPBE. Of 5 differences over 0.3 eV between those cases, r²SCAN+rVV10 had the right sign in 3, and was off by 0.45 eV (55%) on average. One reference was measured in supercritical CO₂, and one is our slope through two measured rates. No barrier of a metal precursor, or on a nitride, was checked. As a rough test of energies, one molecule's ligand exchanges in r²SCAN+rVV10 released this share of a whole cycle's measured heat, which includes the film's condensation: 72% for Al₂O₃. RPBE has no dispersion term, so can put a state that dispersion binds, as it does a large adsorbed molecule, far too high. The methods' agreement is therefore also counted without it. A value “on a cluster” is a hybrid's on the slab, corrected to the named method on a cluster that is cut from it, and so isn't independent of that hybrid's."}], "members": [{"member": "AlN(10-10), with one NH₂ on each top Al and one H on each top N", "note": "Its own record lists a doubt. Its step draws two distant sites together, and its energies may be far lower at a closer pair. Its largest rise ends at a product far above its lowest.", "r²SCAN+rVV10": 3.19, "HSE06-D3(BJ)": 3.25, "rev-vdW-DF2": 2.89, "RPBE": 2.25, "ωB97M-V": 3.19}, {"member": "Si(100)-(2×1), with one OH and one H on each dimer, and every OH on the same side of the row", "r²SCAN+rVV10": 1.57, "CCSD(T) on a cluster": 1.53, "HSE06-D3(BJ)": 1.61, "rev-vdW-DF2": 1.41, "RPBE": 1.07, "ωB97M-V": 1.58}, {"member": "amorphous InGaZnO₄ with 6.9 OH per nm²", "note": "Its own record lists a doubt. Its step draws two distant sites together, and its energies may be far lower at a closer pair. It lies at whichever site of one amorphous patch its own search chose, so a difference from another member can be that of their sites.", "r²SCAN+rVV10": 1.85, "HSE06-D3(BJ)": 1.81, "rev-vdW-DF2": 1.63, "RPBE": 1.27, "ωB97M-V": 1.85}, {"member": "amorphous SiO₂ with 4.1 OH per nm²", "note": "Its own record lists a doubt. Its first exchange was kept to paired silanols, and so may be at another site than that exchange's own record has. It lies at whichever site of one amorphous patch its own search chose, so a difference from another member can be that of their sites.", "r²SCAN+rVV10": 1.88, "CCSD(T) on a cluster": 1.78, "HSE06-D3(BJ)": 1.88, "rev-vdW-DF2": 1.7, "RPBE": 1.41, "ωB97M-V": 1.8}, {"member": "amorphous Ta₂O₅ with 4.7 OH per nm²", "note": "It lies at whichever site of one amorphous patch its own search chose, so a difference from another member can be that of their sites.", "r²SCAN+rVV10": 1.45, "HSE06-D3(BJ)": 1.47, "rev-vdW-DF2": 1.27, "RPBE": 0.92, "ωB97M-V": 1.43}, {"member": "hydroxylated hexagonal La₂O₃(0001), with 10.0 OH per nm²", "note": "Its own record lists a doubt. ", "r²SCAN+rVV10": 2.22, "HSE06-D3(BJ)": 2.34, "rev-vdW-DF2": 2.02, "RPBE": 1.52, "ωB97M-V": 2.19}, {"member": "hydroxylated α-Al₂O₃(0001), with 15.3 bridging OH per nm²", "r²SCAN+rVV10": 0.87, "HSE06-D3(BJ)": 0.89, "rev-vdW-DF2": 0.79, "RPBE": 0.55, "ωB97M-V": 0.83}, {"member": "α-cristobalite SiO₂(101) with 4.9 single silanols per nm²", "note": "Its own record lists a doubt.", "r²SCAN+rVV10": 1.48, "CCSD(T) on a cluster": 1.38, "HSE06-D3(BJ)": 1.5, "rev-vdW-DF2": 1.36, "RPBE": 1.09, "ωB97M-V": 1.43}], "agreement": {"margin": 0.03, "all methods but RPBE and CCSD(T) on a cluster": {"on_each_member's_sign": {"agree": 8, "disagree": 0}, "on_each_pair's_order": {"agree": 26, "disagree": 1, "too_close_to_tell": 1}}, "all methods": {"on_each_member's_sign": {"agree": 8, "disagree": 0}, "on_each_pair's_order": {"agree": 25, "disagree": 1, "too_close_to_tell": 2}}, "HSE06-D3(BJ) against r²SCAN+rVV10": {"on_each_member's_sign": {"agree": 8, "disagree": 0}, "on_each_pair's_order": {"agree": 26, "disagree": 0, "too_close_to_tell": 2}, "mean_difference": 0.03, "mean_absolute_difference_as_percent_of_the_mean_size": 2.2, "mean_absolute_difference_in_changes_between_members_as_percent_of_their_mean_size": 6.9}, "rev-vdW-DF2 against r²SCAN+rVV10": {"on_each_member's_sign": {"agree": 8, "disagree": 0}, "on_each_pair's_order": {"agree": 26, "disagree": 0, "too_close_to_tell": 2}, "mean_difference": -0.18, "mean_absolute_difference_as_percent_of_the_mean_size": 9.9, "mean_absolute_difference_in_changes_between_members_as_percent_of_their_mean_size": 10.0}, "ωB97M-V against r²SCAN+rVV10": {"on_each_member's_sign": {"agree": 8, "disagree": 0}, "on_each_pair's_order": {"agree": 26, "disagree": 0, "too_close_to_tell": 2}, "mean_difference": -0.0263, "mean_absolute_difference_as_percent_of_the_mean_size": 1.6, "mean_absolute_difference_in_changes_between_members_as_percent_of_their_mean_size": 4.7}, "RPBE against r²SCAN+rVV10": {"on_each_member's_sign": {"agree": 8, "disagree": 0}, "on_each_pair's_order": {"agree": 25, "disagree": 0, "too_close_to_tell": 3}, "mean_difference": -0.554, "mean_absolute_difference_as_percent_of_the_mean_size": 30.5, "mean_absolute_difference_in_changes_between_members_as_percent_of_their_mean_size": 29.0}, "CCSD(T) on a cluster against r²SCAN+rVV10": {"on_each_member's_sign": {"agree": 3, "disagree": 0}, "on_each_pair's_order": {"agree": 3, "disagree": 0}, "mean_difference": -0.08, "mean_absolute_difference_as_percent_of_the_mean_size": 4.9, "mean_absolute_difference_in_changes_between_members_as_percent_of_their_mean_size": 15.0}}}, {"quantity": "the reaction energy, in eV"}]}